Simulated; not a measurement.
{"formula": "MgZnMoO4", "space_group": "Imma", "property": "dielectric response", "method": {"name": "r²SCAN+U (U = 2.7 eV on Mo) finite displacements for the vibrations and the Born charges, by forces and Berry phases, and HSE06 perturbation theory for the electronic permittivity, at 0 K, in its magnetic order", "program": "dft", "known_error": "In our tests of this method on magnetic insulators in which HSE06 gave a value, most of them with a U, the electronic permittivity was typically 5% from the measured one (12 crystals, whose mean errors reached 10%), and the static one typically 7% (15, many measured at room temperature, whose mean errors reached 21%), but no tested crystal had a moment on a 4d or 5d metal."}, "notes": ["Perturbation theory here doesn't take r²SCAN with spin, so the electronic permittivity is HSE06's, on the same structure.", "The indices and the reflectance, at normal incidence, hold well below the gap and above the vibrations, and the polarisability is by Clausius and Mossotti's relation. A single permittivity is a mean over directions, and the single index and the reflectance follow from the mean electronic permittivity. The principal indices are listed lowest first, and the birefringence is their spread.", "Tensors have x along a and y in the plane of a and b, and a Born tensor is that of the atom at its site's listed position, with a row for each direction of the field. An element's sites are numbered in the structure's order.", "The listed frequencies are harmonic, at Γ and transverse, with each degenerate set given once, and a negative one is imaginary. Stability away from Γ wasn't calculated.", "The remaining notes are on the crystal's structure and ground state.", "The gap in r²SCAN+U may be too narrow, but a U on Mo or W can also open a gap in a crystal that is really a metal.", "r²SCAN+U can choose the wrong magnetic order, or give one to a crystal that really has none."], "caution": "Some of these results are doubtful; see the notes after them.", "structure": {"cell": {"a": 6.059, "b": 5.993, "c": 8.604}, "sites": [["Mg", "4c", 0.25, 0.25, 0.25], ["Zn", "4e", 0, 0.25, 0.6335], ["Mo", "4a", 0, 0, 0], ["O", "8h", 0, 0.0143, 0.2307], ["O", "8i", 0.2393, 0.25, 0.0073]], "relaxed_in": "r²SCAN+U (U = 2.7 eV on Mo)", "starting_structure": "a calculated one from the Alexandria database"}, "values": {"static_permittivity": null, "electronic_permittivity": 4.5, "ionic_permittivity": null, "refractive_index": 2.12, "principal_refractive_indices": [1.937, 2.115, 2.298], "birefringence": 0.361, "reflectance_below_the_gap": 0.129, "electronic_polarisability_Å3_per_formula_unit": 10.0, "static_permittivity_tensor": null, "electronic_permittivity_tensor": [[3.75, 0, 0], [0, 5.28, 0], [0, 0, 4.47]], "born_charges_e": [{"site": "Mg", "mean": 2.01, "tensor": [[2.01, 0, 0.58], [0, 1.98, 0], [1.02, 0, 2.04]]}, {"site": "Zn", "mean": 2.35, "tensor": [[2.59, 0, 0], [0, 1.92, 0], [0, 0, 2.55]]}, {"site": "Mo", "mean": 4.36, "tensor": [[3.1, 0, 0], [0, 5.05, 0.03], [0, 0.06, 4.92]]}, {"site": "O1", "mean": -2.13, "tensor": [[-1.52, 0, 0], [0, -1.7, 0.28], [0, 0.03, -3.16]]}, {"site": "O2", "mean": -2.23, "tensor": [[-2.33, 0, 0.19], [0, -2.77, 0], [0.29, 0, -1.59]]}], "infrared_active_frequencies_cm-1": [117, 144, 155, 175, 182, 237, 308, 354, 355, 393, 407, 410, 425, 440, 457, 511, 573, 583, 585, 634], "permittivity_that_each_adds": null, "other_optical_frequencies_cm-1": [-295, 152, 166, 169, 176, 272, 310, 323, 364, 368, 394, 397, 457, 472, 525, 534, 556, 653, 694], "highest_polar_longitudinal_frequency_cm-1": 753}, "ground_state": {"method": "r²SCAN+U", "program": "dft", "energy_above_hull_meV_per_atom": 17, "magnetic_order": "antiferromagnetic"}, "notes_on_the_results": {"notes": ["The static permittivity is too unsure to count as a result. A vibration at Γ is imaginary, at 295i cm⁻¹, so in r²SCAN+U the crystal would distort, unless zero-point motion or heat holds it. The ions' response holds only at a minimum. Moving the atoms along the vibration at 295i cm⁻¹ would lower the space group to C2/c. As calculated, the static permittivity would be 9.97 along a, 12.0 along b and 12.3 along c, with a mean of 11.4.", "The lowest optical vibration's kinetic energy is 100% O, and the highest one's 100% O.", "By site, the lowest vibration's kinetic energy is 92% O2.", "Where the gap without exact exchange is narrow or closed, as it is here, HSE06's electronic permittivity can be far off.", "The structure's symmetry forbids piezoelectricity.", "For comparison, the crystal was relaxed again and calculated wholly in PBEsol, with a U of 4.38 eV on Mo. Its volume there is 0.4% smaller. Its gap on the k-mesh is then 1.38 eV. That gives a mean electronic permittivity of 4.79 and a static one of 11.6, with the lowest vibration at 119 cm⁻¹. That relaxation, and any run in PBEsol with phonons or Berry phases, count in this record's times, but not in its values.", "The remaining notes are on the crystal's structure and ground state.", "A U works against bonds between atoms of Mo or W, and favours moments in their place. In this crystal, atoms of Mo or W have moments, and their polyhedra share edges or faces. Not all such neighbours really bond. But if these do, their moments, their couplings and the gap may be false, and a form with shorter bonds may be more stable. An oxide may also seem much more stable than it is: of 36 with such moments, the U lowered the energy above the hull in 28, and by over 100 meV per atom in 11."]}, "run_times": {"this_property": ["r²SCAN+U finite-difference Γ-point phonons with their ground state (14 atoms, 5×5×5 k-mesh, spin-polarised): 4.3 min on 16 vCPUs (AMD EPYC).", "r²SCAN+U single point with Berry-phase polarisation, 6 runs (14 atoms, 5×5×5 k-mesh, spin-polarised): 39 to 69 s each on 4 vCPUs (Intel Xeon), summing to 5.8 min.", "r²SCAN+U single point with Berry-phase polarisation, 10 runs (14 atoms, 5×5×5 k-mesh, spin-polarised): 12 to 42 s each on 16 vCPUs, summing to 3.8 min.", "HSE06 single point (14 atoms, 3×3×3 k-mesh, spin-polarised): 69 s on 16 vCPUs (Intel Xeon).", "HSE06 DFPT permittivity and Born charges with their ground state (14 atoms, 3×3×3 k-mesh, further k-points of its own for the field's response, spin-polarised): 5.8 min on 16 vCPUs (AMD EPYC).", "PBEsol+U single point, 4 runs (14 atoms, spin-polarised): from 6 s (45 k-points, light settings) to 11 s (4×4×4 k-mesh) on 4 vCPUs (AMD EPYC), summing to 31 s.", "PBEsol+U single point (14 atoms, 288 k-points, spin-polarised): 11 s on 16 vCPUs (AMD EPYC).", "PBEsol+U search for the lowest filling of the orbitals, 2 runs (14 atoms, 16 k-points, spin-polarised, light settings): 4 to 27 s each on 4 vCPUs (AMD EPYC).", "PBEsol+U relaxation (14 atoms, 4×4×4 k-mesh, spin-polarised, 6 steps): 9 s on 16 vCPUs (AMD EPYC).", "PBEsol+U single point with band energies, 2 runs (14 atoms, 288 k-points, spin-polarised): 13 s (bands at 29 k-points) and 18 s (bands at 134 k-points) on 16 vCPUs (AMD EPYC).", "PBEsol+U DFPT Γ-point phonons, permittivity and Born charges with their ground state (14 atoms, 5×5×5 k-mesh, further k-points of its own for the field's response, spin-polarised): 95 s on 16 vCPUs (AMD EPYC).", "Together these used 5.1 vCPU-hours."]}}